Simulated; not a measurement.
{"formula": "ScPd2Ag", "space_group": "P4/mmm", "property": "relaxed structure and formation energy", "method": {"name": "r²SCAN", "program": "dft", "known_error": "On alloys and other crystals with few anions or none in our tests, it missed measured formation enthalpies by 0.05 eV per atom and volumes by 1.5% on average. Its competing phases and elements may have used any of our builds. Put on one zero, their energies agreed within 0.13 meV per atom in nine of ten, but about one magnetic run in fifty ended in another state."}, "notes": ["A learned potential took the relaxation's first steps, and DFT finished it. No distortion of lower symmetry was looked for, except any that an order of spins or orbitals brings, so the crystal may be unstable against one.", "The hull is built from a list of measured and predicted phases of these elements, in the same method. Most of those were relaxed by a learned potential and then loosely by DFT, which in a few left the potential's cell as it was.", "In our tests the cohesive energies of 22 transition metals missed by 0.4 eV per atom on average, and a compound carries its elements' errors in proportion.", "The states at the Fermi level are averaged over about 0.1 eV.", "The formation energy is relative to hcp Sc (ferromagnetic in r²SCAN, unlike the real metal; the moments lower that metal by about 40 meV per Sc atom), fcc Pd (ferromagnetic in r²SCAN, unlike the real metal; the moments lower that metal by about 10 meV per Pd atom) and fcc Ag."], "values": {"formation_energy_eV_per_atom": -0.689, "energy_above_hull_meV_per_atom": 11, "cohesive_energy_eV_per_atom": 4.46, "band_gap_eV": 0.0, "states_at_fermi_level_per_eV_per_atom": 0.21, "unenhanced_sommerfeld_coefficient_mJ_per_K2_per_mol_of_atoms": 0.49, "density_g_per_cm3": 9.35, "volume_Å3_per_atom": 16.24, "magnetic_order": "none", "dimensions_of_bonding": 3, "is_polar": false, "nearest_neighbours_Å": {"Pd–Ag": 2.81, "Sc–Pd": 2.81}, "neighbours": {"Sc": "8 Pd at 2.81 Å and 4 Ag at 2.92 Å [cuboctahedron]", "Pd": "4 Sc at 2.81 Å, 4 Ag at 2.81 Å and 4 Pd at 2.92 Å [cuboctahedron]", "Ag": "8 Pd at 2.81 Å and 4 Sc at 2.92 Å [cuboctahedron]"}, "shortest_distances_of_other_pairs_Å": {"Sc–Sc": 3.8, "Ag–Ag": 3.8}, "lowest_mixture_of_other_formulas": [{"formula": "Sc2Pd5Ag", "space_group": "Pbam", "share_of_atoms": 0.75, "formation_energy_eV_per_atom": -0.818, "structure_is_from": "Alexandria"}, {"formula": "ScAg4", "space_group": "I4/m", "share_of_atoms": 0.195, "formation_energy_eV_per_atom": -0.187, "structure_is_from": "the Materials Project"}, {"formula": "Sc3Pd4", "space_group": "R-3", "share_of_atoms": 0.055, "formation_energy_eV_per_atom": -0.918, "structure_is_by_analogy": true}], "energy_above_that_mixture_meV_per_atom": 11}, "structure": {"cell": {"a": 4.134, "c": 3.801}, "sites": [["Sc", "1a", 0, 0, 0], ["Pd", "2e", 0, 0.5, 0.5], ["Ag", "1c", 0.5, 0.5, 0]], "relaxed_in": "r²SCAN", "before_relaxation": {"source": "a calculated one from the Alexandria database", "space_group": "P4/mmm", "cell": {"a": 4.171, "c": 3.837}, "sites": [["Sc", "1a", 0, 0, 0], ["Pd", "2e", 0, 0.5, 0.5], ["Ag", "1c", 0.5, 0.5, 0]]}}, "notes_on_the_results": {"notes": ["Another structure of this formula, one built by analogy in space group Fm-3m, lies 63 meV per atom above the crystal.", "No lower state came from starting with parallel spins.", "Its electrons could fill whole bands, but these overlap the next by at least 1.77 eV."]}, "run_times": {"relaxation_and_ground_state": ["The learned potential PET-MAD, first guess at the structure, which DFT may not use (4 atoms): 12 s on 4 vCPUs (AMD EPYC).", "r²SCAN single point, 4 runs (4 atoms): from 5 s (490 k-points, light settings) to 7 s (490 k-points, spin-polarised, light settings) on 4 vCPUs (AMD EPYC), summing to 25 s.", "r²SCAN relaxation (4 atoms, 588 k-points, 5 steps): 11 s on 4 vCPUs (AMD EPYC).", "r²SCAN relaxation (4 atoms, 3,168 k-points, 5 steps): 13 s on 16 vCPUs (AMD EPYC).", "r²SCAN single point with band energies (4 atoms, 640 k-points, bands at 291 k-points): 13 s on 4 vCPUs (AMD EPYC).", "Together these used 7.5 vCPU-minutes."]}}